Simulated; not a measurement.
{"formula": "OsGa2", "space_group": "Fddd", "property": "infrared spectrum", "method": {"name": "r²SCAN, from the harmonic vibrations at Γ and the Born charges", "program": "dft", "known_error": "In our tests of r²SCAN on 200 measured infrared and Raman lines of 41 crystals, half of the frequencies were within 1.6% and nine in ten within 7%, soft ones worst, but no intensity was compared with a measurement."}, "notes": ["The lines are at their harmonic, transverse frequencies. Stability away from Γ wasn't calculated. Intensities are areas, averaged over directions and for a mole of the formula as it's written. A relative one has the largest as 100, and is null where symmetry forbids the line. Brackets give the direction of the field that is absorbed. Only the main shares of the kinetic energy are given.", "The values leave out spin–orbit coupling.", "The remaining notes are on the crystal's structure and ground state.", "In an intermetallic compound, boride, carbide or silicide of a transition metal, the gap in r²SCAN can be too wide as well as too narrow."], "caution": "Some of these results are doubtful; see the notes after them.", "values": {"infrared_active_lines": 5, "strongest_line_cm-1": 138, "its_intensity_km_per_mol": 497, "total_intensity_km_per_mol": 1528, "highest_polar_longitudinal_frequency_cm-1": 284, "lines": [{"frequency_cm-1": 80, "symmetry": "B3u (∥ a)", "relative_intensity": 48, "raman_active": false, "kinetic_energy": "Ga 79%, Os 21%"}, {"frequency_cm-1": 130, "symmetry": "B2g", "relative_intensity": null, "raman_active": true, "kinetic_energy": "Ga 98%"}, {"frequency_cm-1": 131, "symmetry": "B3g", "relative_intensity": null, "raman_active": true, "kinetic_energy": "Os 90%"}, {"frequency_cm-1": 138, "symmetry": "B2u (∥ b)", "relative_intensity": 100, "raman_active": false, "kinetic_energy": "Ga 58%, Os 42%"}, {"frequency_cm-1": 150, "symmetry": "B1g", "relative_intensity": null, "raman_active": true, "kinetic_energy": "Os 80%, Ga 20%"}, {"frequency_cm-1": 156, "symmetry": "B1u (∥ c)", "relative_intensity": 32, "raman_active": false, "kinetic_energy": "Ga 76%, Os 24%"}, {"frequency_cm-1": 162, "symmetry": "B3g", "relative_intensity": null, "raman_active": true, "kinetic_energy": "Ga 92%"}, {"frequency_cm-1": 174, "symmetry": "B2g", "relative_intensity": null, "raman_active": true, "kinetic_energy": "Os 98%"}, {"frequency_cm-1": 186, "symmetry": "Ag", "relative_intensity": null, "raman_active": true, "kinetic_energy": "Ga 100%"}, {"frequency_cm-1": 211, "symmetry": "Au", "relative_intensity": null, "raman_active": false, "kinetic_energy": "Ga 100%"}, {"frequency_cm-1": 220, "symmetry": "B3u (∥ a)", "relative_intensity": 84, "raman_active": false, "kinetic_energy": "Ga 79%, Os 21%"}, {"frequency_cm-1": 243, "symmetry": "B1g", "relative_intensity": null, "raman_active": true, "kinetic_energy": "Ga 87%"}, {"frequency_cm-1": 257, "symmetry": "B3g", "relative_intensity": null, "raman_active": true, "kinetic_energy": "Ga 98%"}, {"frequency_cm-1": 258, "symmetry": "B1u (∥ c)", "relative_intensity": 44, "raman_active": false, "kinetic_energy": "Ga 81%, Os 19%"}, {"frequency_cm-1": 294, "symmetry": "B1g", "relative_intensity": null, "raman_active": true, "kinetic_energy": "Ga 93%"}]}, "structure": {"origin_choice": 2, "cell": {"a": 4.718, "b": 8.256, "c": 8.706}, "sites": [["Os", "8a", 0.125, 0.125, 0.125], ["Ga", "16f", 0.125, 0.4577, 0.125]], "relaxed_in": "r²SCAN", "starting_structure": "a calculated one from the Materials Project"}, "ground_state": {"method": "r²SCAN", "program": "dft", "energy_above_hull_meV_per_atom": 60, "magnetic_order": "none"}, "notes_on_the_results": {"notes": ["By symmetry, the optical modes are Ag + 3B1g + 2B2g + 3B3g, seen in Raman spectra alone; 2B1u + B2u + 2B3u, seen in infrared spectra alone; and Au, seen in neither.", "The second strongest line, at 220 cm⁻¹, is 84% as strong as the strongest, so a small error could make them change places.", "The Born charges, as means over directions and each element's atoms, are −6.40 for Os and 3.20 for Ga. A line's dipole needn't follow from the mean Born charges, since their principal values run from 2.46 to 3.94 for Ga.", "The remaining notes are on the crystal's structure and ground state.", "Learned potentials relaxed some other structures of this formula and put them higher, and DFT didn't calculate them, so one may still be lower."]}, "run_times": {"this_property": ["r²SCAN DFPT Γ-point phonons, permittivity and Born charges with their ground state (6 atoms, 256 k-points, further k-points of its own for the field's response): 42 s on 16 vCPUs (Intel Xeon)."]}}